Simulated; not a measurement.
{"series": "surface segregation, as the top layers change (dopant: C; crystal: Si; face: (001)-2×1; cover: none)", "what_changes": "the top layers", "about": "These values are gathered from the members' own records, and the series may have further members that aren't given here. A pair of members is compared in the methods that have both. The methods disagree on it if two put it in opposite orders, each by more than any stated margin, and it's otherwise too close to tell if one is within that margin. Signs are counted likewise. A percentage is null where the mean size is within the margin. Agreement between methods doesn't show that they're right.", "quantities": [{"quantity": "the segregation energy from a deep layer to the lowest site in the outermost layer of the atoms that it replaces, with any cover left in place, in eV", "methods_and_checks": ["Plane-wave PAW DFT on slabs in the DFT code, with no zero-point terms. The structures were relaxed with r²SCAN+rVV10, and any other method is a single point on those. This sort of step missed our check against measurements. Against 6 measured segregation enthalpies on Si(001) and Ge(001), r²SCAN+rVV10 was off by 0.29 eV on average (53% of their mean size), and too low in 4. On the same structures the error was 0.30 eV (53%) in HSE06-D3(BJ), 0.26 eV (47%) in rev-vdW-DF2, 0.28 eV (51%) in RPBE. Of 9 differences over 0.3 eV between those cases, r²SCAN+rVV10 had the right sign in 8, and was off by 0.39 eV (72%) on average. The references are all one laboratory's, from growth that may not have reached equilibrium, and no compound was checked. RPBE has no dispersion term, so can put a state that dispersion binds, as it does a large adsorbed molecule, far too high. The methods' agreement is therefore also counted without it. "], "members": [{"member": "the crystal's own", "r²SCAN+rVV10": -0.85, "HSE06-D3(BJ)": -0.78, "rev-vdW-DF2": -0.69, "RPBE": -0.74}, {"member": "with its top layer of As, where the dopant replaces only Si, whose outermost layer is the buried second one", "r²SCAN+rVV10": 0.67, "HSE06-D3(BJ)": 0.68, "rev-vdW-DF2": 0.57, "RPBE": 0.54, "ωB97M-V": 0.84}, {"member": "with its top layer of Ge, where the dopant replaces only Si, whose outermost layer is the buried second one", "r²SCAN+rVV10": -0.09, "HSE06-D3(BJ)": -0.06, "rev-vdW-DF2": -0.11, "RPBE": -0.16}, {"member": "with its top layer of P, where the dopant replaces only Si, whose outermost layer is the buried second one", "r²SCAN+rVV10": 0.97, "HSE06-D3(BJ)": 1.0, "rev-vdW-DF2": 0.85, "RPBE": 0.84}, {"member": "with its top layer of Sb, where the dopant replaces only Si, whose outermost layer is the buried second one", "note": "Its own record lists a doubt.", "r²SCAN+rVV10": -0.02, "HSE06-D3(BJ)": -0.01, "rev-vdW-DF2": -0.01, "RPBE": -0.05, "ωB97M-V": 0.1}, {"member": "with its top two layers of Ge, where the dopant replaces only Si, whose outermost layer is the buried third one", "r²SCAN+rVV10": -0.42, "HSE06-D3(BJ)": -0.35, "rev-vdW-DF2": -0.39, "RPBE": -0.43}], "agreement": {"margin": 0.03, "all methods but RPBE": {"on_each_member's_sign": {"agree": 5, "disagree": 0, "too_close_to_tell": 1}, "on_each_pair's_order": {"agree": 15, "disagree": 0}}, "all methods": {"on_each_member's_sign": {"agree": 5, "disagree": 1}, "on_each_pair's_order": {"agree": 15, "disagree": 0}}, "HSE06-D3(BJ) against r²SCAN+rVV10": {"on_each_member's_sign": {"agree": 5, "disagree": 0, "too_close_to_tell": 1}, "on_each_pair's_order": {"agree": 15, "disagree": 0}, "mean_difference": 0.0367, "mean_absolute_difference_as_percent_of_the_mean_size": 7.3, "mean_absolute_difference_in_changes_between_members_as_percent_of_their_mean_size": 3.9}, "rev-vdW-DF2 against r²SCAN+rVV10": {"on_each_member's_sign": {"agree": 5, "disagree": 0, "too_close_to_tell": 1}, "on_each_pair's_order": {"agree": 15, "disagree": 0}, "mean_difference": -0.00667, "mean_absolute_difference_as_percent_of_the_mean_size": 14.6, "mean_absolute_difference_in_changes_between_members_as_percent_of_their_mean_size": 14.6}, "ωB97M-V against r²SCAN+rVV10": {"on_each_member's_sign": {"agree": 1, "disagree": 0, "too_close_to_tell": 1}, "on_each_pair's_order": {"agree": 1, "disagree": 0}, "mean_difference": 0.145, "mean_absolute_difference_as_percent_of_the_mean_size": 42.0, "mean_absolute_difference_in_changes_between_members_as_percent_of_their_mean_size": 7.2}, "RPBE against r²SCAN+rVV10": {"on_each_member's_sign": {"agree": 5, "disagree": 0, "too_close_to_tell": 1}, "on_each_pair's_order": {"agree": 15, "disagree": 0}, "mean_difference": -0.0433, "mean_absolute_difference_as_percent_of_the_mean_size": 15.9, "mean_absolute_difference_in_changes_between_members_as_percent_of_their_mean_size": 12.9}}}, {"quantity": "the segregation energy from a deep layer to the lowest site in the second outermost layer of the atoms that it replaces, with any cover left in place, in eV", "methods_and_checks": ["Plane-wave PAW DFT on slabs in the DFT code, with no zero-point terms. The structures were relaxed with r²SCAN+rVV10, and any other method is a single point on those. This sort of step missed our check against measurements. Against 6 measured segregation enthalpies on Si(001) and Ge(001), r²SCAN+rVV10 was off by 0.29 eV on average (53% of their mean size), and too low in 4. On the same structures the error was 0.30 eV (53%) in HSE06-D3(BJ), 0.26 eV (47%) in rev-vdW-DF2, 0.28 eV (51%) in RPBE. Of 9 differences over 0.3 eV between those cases, r²SCAN+rVV10 had the right sign in 8, and was off by 0.39 eV (72%) on average. The references are all one laboratory's, from growth that may not have reached equilibrium, and no compound was checked. RPBE has no dispersion term, so can put a state that dispersion binds, as it does a large adsorbed molecule, far too high. The methods' agreement is therefore also counted without it. "], "members": [{"member": "the crystal's own", "r²SCAN+rVV10": -0.29, "HSE06-D3(BJ)": -0.18, "rev-vdW-DF2": -0.23, "RPBE": -0.26}, {"member": "with its top layer of As, where the dopant replaces only Si, whose outermost layer is the buried second one", "r²SCAN+rVV10": -0.91, "HSE06-D3(BJ)": -0.96, "rev-vdW-DF2": -0.82, "RPBE": -0.83, "ωB97M-V": -1.0}, {"member": "with its top layer of Ge, where the dopant replaces only Si, whose outermost layer is the buried second one", "r²SCAN+rVV10": -0.64, "HSE06-D3(BJ)": -0.58, "rev-vdW-DF2": -0.6, "RPBE": -0.6}, {"member": "with its top layer of P, where the dopant replaces only Si, whose outermost layer is the buried second one", "r²SCAN+rVV10": -1.09, "HSE06-D3(BJ)": -1.15, "rev-vdW-DF2": -1.0, "RPBE": -1.0}, {"member": "with its top layer of Sb, where the dopant replaces only Si, whose outermost layer is the buried second one", "note": "Its own record lists a doubt.", "r²SCAN+rVV10": -0.67, "HSE06-D3(BJ)": -0.72, "rev-vdW-DF2": -0.6, "RPBE": -0.62, "ωB97M-V": -0.75}, {"member": "with its top two layers of Ge, where the dopant replaces only Si, whose outermost layer is the buried third one", "r²SCAN+rVV10": -0.54, "HSE06-D3(BJ)": -0.54, "rev-vdW-DF2": -0.49, "RPBE": -0.49}], "agreement": {"margin": 0.03, "all methods but RPBE": {"on_each_member's_sign": {"agree": 6, "disagree": 0}, "on_each_pair's_order": {"agree": 14, "disagree": 0, "too_close_to_tell": 1}}, "all methods": {"on_each_member's_sign": {"agree": 6, "disagree": 0}, "on_each_pair's_order": {"agree": 14, "disagree": 0, "too_close_to_tell": 1}}, "HSE06-D3(BJ) against r²SCAN+rVV10": {"on_each_member's_sign": {"agree": 6, "disagree": 0}, "on_each_pair's_order": {"agree": 14, "disagree": 0, "too_close_to_tell": 1}, "mean_difference": 0.00167, "mean_absolute_difference_as_percent_of_the_mean_size": 8.0, "mean_absolute_difference_in_changes_between_members_as_percent_of_their_mean_size": 23.9}, "rev-vdW-DF2 against r²SCAN+rVV10": {"on_each_member's_sign": {"agree": 6, "disagree": 0}, "on_each_pair's_order": {"agree": 14, "disagree": 0, "too_close_to_tell": 1}, "mean_difference": 0.0667, "mean_absolute_difference_as_percent_of_the_mean_size": 9.7, "mean_absolute_difference_in_changes_between_members_as_percent_of_their_mean_size": 7.4}, "ωB97M-V against r²SCAN+rVV10": {"on_each_member's_sign": {"agree": 2, "disagree": 0}, "on_each_pair's_order": {"agree": 1, "disagree": 0}, "mean_difference": -0.085, "mean_absolute_difference_as_percent_of_the_mean_size": 10.8, "mean_absolute_difference_in_changes_between_members_as_percent_of_their_mean_size": 4.2}, "RPBE against r²SCAN+rVV10": {"on_each_member's_sign": {"agree": 6, "disagree": 0}, "on_each_pair's_order": {"agree": 14, "disagree": 0, "too_close_to_tell": 1}, "mean_difference": 0.0567, "mean_absolute_difference_as_percent_of_the_mean_size": 8.2, "mean_absolute_difference_in_changes_between_members_as_percent_of_their_mean_size": 8.2}}}]}